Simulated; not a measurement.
{"formula": "Pb2Bi2Te5", "space_group": "P-3m1", "property": "band gap", "method": {"name": "HSE06, without phonons or spin–orbit coupling, but for the values that name the coupling", "program": "dft", "known_error": "In our tests HSE06 closed several narrow gaps, of up to 0.3 eV, and an optical one of 0.75 eV. A zero can also be false where the real crystal has a lower symmetry."}, "notes": ["The calculation keeps the crystal's symmetry, so it could miss a gap that needs orbitals or charges to order, or atoms to pair."], "caution": "The crystal's structure or ground state is in some doubt; see the notes after the results.", "values": {"band_gap_eV": 0.0, "band_gap_with_spin_orbit_eV": 0.0}, "structure": {"cell": {"a": 4.455, "c": 18.454}, "sites": [["Pb", "2c", 0, 0, 0.3368], ["Bi", "2d", "1/3", "2/3", 0.1081], ["Te", "1a", 0, 0, 0], ["Te", "2d", "1/3", "2/3", 0.4227], ["Te", "2d", "1/3", "2/3", 0.8005]], "relaxed_in": "r²SCAN+rVV10", "starting_structure": "a calculated one from the Materials Project"}, "ground_state": {"method": "r²SCAN+rVV10", "program": "dft", "energy_above_hull_meV_per_atom": 68, "band_gap_eV": 0.0, "band_gap_with_spin_orbit_eV": 0.0, "magnetic_order": "none"}, "notes_on_the_results": {"notes": ["The valence and conduction bands overlap, by at least 0.09 eV.", "When HSE06 is made self-consistent with spin–orbit coupling, any gap is still under 0.05 eV.", "The remaining notes are on the crystal's structure and ground state.", "Another structure of this formula, one from Alexandria in space group P-3m1 too but with its atoms arranged differently, lies 60 meV per atom below the crystal.", "The ground state's bands, in r²SCAN+rVV10, touch or overlap only slightly, and that functional can close a real gap.", "Spin–orbit coupling takes the ground state's density of states at the Fermi level from 0.07 to 0.04 per eV per atom."]}, "run_times": {"this_property": ["HSE06 single point with band energies (9 atoms, 72 k-points, bands at 9 k-points): 57 s on 16 vCPUs (AMD EPYC).", "HSE06+SOC single point with band energies, 4 runs (9 atoms, 72 k-points): from 4.4 min (bands at 3 k-points) to 6.1 min (bands at 14 k-points) on 32 vCPUs (AMD EPYC), summing to 22 min.", "Together these used 12 vCPU-hours."]}}